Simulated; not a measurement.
{"material": "amorphous SiO₂/largely crystalline HfO₂ with an oxide layer of 75% Th and 25% Al", "family": "dipole layers between amorphous silica and largely crystalline hafnia", "design": {"dopant": "Th", "codopant": "Al", "share": 25}, "added_cations_1e14_per_cm2": {"Al": 1.81, "Th": 5.44}, "method": "Learned potentials made this structure. NEP89 quenched the two films, and PET-MAD relaxed them, and then, with every mass set to 25 u, melted the middle of the stack at 5000 K, held it at 3200 K for 4.5 ps, cooled it to 1400 K in 9 ps and then to 100 K, and relaxed it. r²SCAN at 500 eV (PAW, Γ point, dipole correction) then relaxed it for up to 12 steps, towards 0.12 eV/Å. Atoms tagged 0 stayed where the potentials put them, and those tagged 2 moved as one body. The undoped stacks' and crystalline oxides' values were calculated beforehand in the DFT code, with the same PAW files. A threshold shift is the vacuum step of a blank, which is the same stack with a layer of HfO₂, less this stack's.", "check_against_measurements": "This method missed its check: for six elements, differences between mean shifts were 0.32 V off, where 0.25 was allowed and predicting no change gives 0.44. That supports a large change's direction, and not its size. The other quantities are unchecked. Measured with Al alone, in other stacks: +40 mV for each 10¹⁴/cm² (Suarez-Segovia et al., IEEE Electron Device Letters), and +0.12 V for 0.56 nm of its oxide (Zheng et al., IEEE Transactions on Electron Devices, 2022). No measured shift was compared for Th.", "limits": "There is no silicon channel, gate metal or fixed charge, and the layer was put at the interface by hand. The potentials have no explicit long-range electrostatics. PET-MAD's energies favour large dipoles more than r²SCAN's do, so it probably exaggerates differences between layers. The slab's free faces can set its gap. The melt's height is fixed by an assumed volume for each oxide, which the added thickness mostly repeats.", "note": "This is one small glass. Its step scatters from glass to glass by 0.6 to 1.2 V, depending on the layer, so only the mean of many is a prediction. A state's shares are as the DFT code divides it among the atoms, and another division would give other shares.", "zero_of_the_shifts": "The blank only adds HfO₂ to HfO₂, which should shift nothing, yet its vacuum step lies 0.26 ± 0.05 V from that of the stack with no layer, for an unknown cause. So the zero of these shifts is unsure by about that much, and those from the blank were mostly more negative than the measured ones. This layer's mean shift is negative from the blank and positive from the stack with no layer, so the calculation doesn't show which way it moves a threshold.", "threshold_shift_of_all_cells_V": {"mean": -0.252, "standard_error": 0.064, "cells": 127, "mean_from_the_stack_with_no_layer": 0.019}, "r2SCAN": {"vacuum_step_hafnia_less_silica_eV": -1.137, "slab_gap_eV": 4.236, "highest_filled_state_shares": {"O": 0.95, "Si": 0.0, "Hf": 0.05, "Th": 0.0, "Al": 0.0}, "lowest_empty_state_shares": {"O": 0.38, "Si": 0.0, "Hf": 0.55, "Th": 0.07, "Al": 0.0}, "threshold_shift_V": 0.111, "largest_force_left_eV_per_angstrom": 0.101, "dopants": {"Al": {"effective_coordination_number": 4.28, "oxygen_bond_angstrom": 1.796, "share_of_its_oxygens_on_Si": 0.56, "share_of_its_oxygens_on_Hf": 0.44}, "Th": {"effective_coordination_number": 5.76, "oxygen_bond_angstrom": 2.349, "share_of_its_oxygens_on_Si": 0.16, "share_of_its_oxygens_on_Hf": 0.72}}, "Si_O_Si_bridges": 44, "oxygens_on_one_Si": 8, "O_O_bonds": 0}, "structure_from_the_learned_potentials": {"cell_angstrom": [10.5, 10.5, 30.0], "elements": "O Si O Si O O O O O O Si O Si O O O O Si O Si O O O Si O O Si O O O O Si Si Si O O Si O Si O O O O O O O Si Si Si O Si O Si Si O Si O O O O Si O Si Si O O O O O O Si O O Hf O O O O O O O Hf O O Hf O O Hf Hf Hf Hf O O O O O Hf O O O O O Hf O Hf Hf Hf O Hf O Hf Hf O O O Hf O Hf Hf O O O O Hf O O O O O O Hf O O Hf O O Hf O O Hf Hf O O O O Th O O Al Th Th O Th O O Th O O O Al O Th O O O O O", "tags": "10001100010110110101101110011001111100011100111000100111100001000000010011211212221112221112221121211221212112211211211221221222211222112112221111111111111111111111111", "positions_angstrom": [[1.258, 2.707, 10.825], [8.499, 0.38, 6.721], [6.005, 5.307, 8.314], [9.253, 5.872, 7.256], [8.428, 9.288, 14.693], [7.06, 4.021, 10.136], [2.183, 1.842, 8.502], [8.112, 10.235, 8.165], [0.698, 2.908, 6.582], [6.236, 8.913, 9.466], [9.8, 2.844, 7.429], [9.955, 6.107, 10.882], [0.97, 1.666, 9.612], [5.594, 0.103, 7.695], [3.1, 3.612, 12.461], [9.022, 0.519, 11.531], [1.512, 9.627, 8.171], [6.398, 8.174, 10.885], [10.091, 1.973, 8.765], [9.028, 7.197, 10.096], [4.455, 3.801, 10.141], [7.318, 10.379, 5.709], [6.713, 0.785, 10.282], [4.13, 4.467, 11.573], [6.998, 9.133, 12.02], [7.854, 5.862, 6.424], [1.434, 7.113, 6.407], [0.286, 9.372, 12.572], [2.765, 8.235, 10.142], [1.994, 0.681, 6.142], [9.397, 4.352, 7.795], [1.17, 1.851, 15.107], [10.181, 9.931, 11.222], [1.532, 3.146, 12.354], [4.556, 6.112, 15.773], [5.651, 4.516, 12.352], [5.011, 2.874, 6.506], [5.503, 6.865, 6.206], [4.252, 7.87, 6.214], [7.499, 6.989, 10.653], [4.972, 7.724, 11.487], [0.793, 0.247, 10.355], [9.069, 6.907, 8.52], [4.816, 9.271, 5.498], [9.572, 8.691, 10.346], [3.372, 5.833, 11.239], [7.168, 4.002, 11.739], [2.5, 8.381, 8.562], [2.096, 2.129, 6.898], [8.59, 2.023, 6.699], [3.373, 7.445, 11.437], [5.71, 4.23, 5.925], [5.738, 3.947, 9.19], [9.87, 5.493, 12.374], [8.311, 4.889, 12.522], [7.468, 0.863, 11.803], [0.474, 4.349, 12.651], [1.685, 7.072, 8.027], [0.053, 6.23, 6.288], [9.991, 10.393, 6.415], [1.025, 9.971, 6.641], [5.771, 3.682, 17.214], [6.66, 10.376, 8.877], [6.28, 5.552, 6.713], [3.852, 8.416, 7.681], [5.303, 1.534, 5.624], [3.381, 3.003, 6.472], [5.571, 2.79, 8.051], [1.128, 8.597, 5.812], [1.374, 2.002, 13.484], [5.718, 0.02, 6.072], [2.946, 6.941, 5.721], [9.185, 2.511, 19.421], [8.303, 0.798, 15.203], [6.376, 9.268, 22.682], [2.906, 0.271, 18.68], [7.984, 0.414, 17.11], [6.373, 4.021, 22.683], [9.815, 8.199, 17.427], [8.126, 3.695, 24.494], [8.126, 8.946, 24.495], [4.624, 5.135, 22.977], [6.704, 3.09, 19.521], [1.26, 0.044, 20.908], [10.03, 0.906, 20.291], [9.874, 9.269, 22.678], [1.132, 1.253, 24.442], [8.124, 10.384, 22.969], [9.947, 4.118, 20.375], [2.714, 1.474, 20.359], [0.004, 6.768, 18.794], [9.878, 1.294, 22.488], [4.626, 1.253, 24.441], [2.872, 4.022, 22.684], [3.38, 3.032, 17.987], [6.752, 7.284, 14.449], [4.626, 10.383, 22.97], [4.552, 0.099, 20.858], [1.123, 3.693, 24.502], [3.998, 8.772, 17.273], [9.63, 4.925, 18.593], [6.375, 6.545, 22.492], [2.874, 7.799, 24.073], [8.236, 5.164, 20.91], [2.874, 2.546, 24.069], [4.903, 4.179, 19.16], [9.875, 2.548, 24.07], [4.192, 3.282, 15.247], [4.584, 9.404, 19.149], [1.12, 8.946, 24.496], [1.125, 5.134, 22.976], [6.926, 6.835, 20.287], [7.252, 8.116, 16.989], [2.877, 1.299, 22.481], [8.07, 0.266, 20.635], [2.945, 6.526, 20.314], [4.62, 3.693, 24.497], [5.495, 7.951, 16.054], [8.243, 9.302, 18.372], [9.878, 4.018, 22.683], [8.118, 1.256, 24.439], [0.972, 5.52, 20.565], [1.131, 6.506, 24.445], [1.124, 10.385, 22.968], [5.529, 9.576, 14.966], [2.879, 6.549, 22.489], [2.873, 9.273, 22.687], [9.874, 6.545, 22.492], [8.127, 6.505, 24.447], [6.536, 8.757, 19.427], [6.192, 1.386, 20.344], [6.373, 1.296, 22.483], [4.626, 8.943, 24.495], [6.376, 7.797, 24.074], [4.422, 2.586, 20.422], [5.627, 0.661, 18.51], [9.875, 7.801, 24.071], [0.999, 2.585, 20.406], [3.366, 5.543, 18.601], [6.373, 2.548, 24.067], [8.127, 5.135, 22.974], [4.625, 6.502, 24.451], [1.687, 7.842, 19.147], [4.509, 5.25, 20.884], [4.365, 7.852, 20.338], [7.992, 3.462, 17.634], [8.753, 7.552, 19.639], [2.254, 0.839, 15.867], [1.005, 8.123, 13.492], [6.035, 4.595, 14.984], [8.951, 7.254, 15.487], [7.936, 5.24, 16.088], [1.464, 9.39, 17.209], [0.893, 6.162, 17.058], [10.197, 6.695, 13.451], [4.377, 1.598, 16.692], [10.17, 10.292, 18.667], [0.941, 8.435, 15.23], [10.213, 1.181, 15.358], [6.844, 9.172, 13.788], [6.336, 5.701, 18.885], [2.604, 4.86, 16.564], [7.417, 2.489, 12.13], [7.12, 0.521, 13.406], [1.242, 3.308, 15.792], [2.546, 7.755, 12.765], [7.39, 2.603, 15.471]]}, "structure_after_r2SCAN": {"cell_angstrom": [10.5, 10.5, 30.0], "elements": "O Si O Si O O O O O O Si O Si O O O O Si O Si O O O Si O O Si O O O O Si Si Si O O Si O Si O O O O O O O Si Si Si O Si O Si Si O Si O O O O Si O Si Si O O O O O O Si O O Hf O O O O O O O Hf O O Hf O O Hf Hf Hf Hf O O O O O Hf O O O O O Hf O Hf Hf Hf O Hf O Hf Hf O O O Hf O Hf Hf O O O O Hf O O O O O O Hf O O Hf O O Hf O O Hf Hf O O O O Th O O Al Th Th O Th O O Th O O O Al O Th O O O O O", "tags": "10001100010110110101101110011001111100011100111000100111100001000000010011211212221112221112221121211221212112211211211221221222211222112112221111111111111111111111111", "positions_angstrom": [[1.247, 2.77, 10.765], [8.499, 0.38, 6.721], [6.005, 5.307, 8.314], [9.253, 5.872, 7.256], [8.268, 9.412, 14.586], [7.068, 4.027, 10.111], [2.183, 1.842, 8.502], [8.112, 10.235, 8.165], [0.698, 2.908, 6.582], [6.232, 8.911, 9.443], [9.8, 2.844, 7.429], [9.972, 6.162, 10.856], [0.969, 1.679, 9.602], [5.594, 0.103, 7.695], [3.081, 3.648, 12.412], [8.992, 0.527, 11.552], [1.512, 9.627, 8.171], [6.397, 8.2, 10.872], [10.091, 1.973, 8.765], [9.018, 7.236, 10.083], [4.44, 3.773, 10.108], [7.318, 10.379, 5.709], [6.689, 0.825, 10.24], [4.122, 4.47, 11.516], [7.0, 9.212, 11.955], [7.854, 5.862, 6.424], [1.434, 7.113, 6.407], [0.285, 9.361, 12.515], [2.771, 8.253, 10.14], [1.994, 0.681, 6.142], [9.397, 4.352, 7.795], [0.985, 1.954, 15.003], [10.154, 9.956, 11.2], [1.509, 3.191, 12.292], [4.36, 6.197, 15.594], [5.647, 4.512, 12.285], [5.011, 2.874, 6.506], [5.503, 6.865, 6.206], [4.252, 7.87, 6.214], [7.497, 7.013, 10.659], [4.974, 7.773, 11.507], [0.782, 0.277, 10.36], [9.069, 6.907, 8.52], [4.816, 9.271, 5.498], [9.534, 8.741, 10.297], [3.426, 5.856, 11.16], [7.197, 4.019, 11.707], [2.5, 8.381, 8.562], [2.096, 2.129, 6.898], [8.59, 2.023, 6.699], [3.384, 7.458, 11.423], [5.71, 4.23, 5.925], [5.738, 3.947, 9.19], [9.865, 5.541, 12.339], [8.311, 4.944, 12.482], [7.43, 0.884, 11.752], [0.479, 4.41, 12.596], [1.685, 7.072, 8.027], [0.053, 6.23, 6.288], [9.991, 10.393, 6.415], [1.025, 9.971, 6.641], [5.573, 3.813, 17.081], [6.66, 10.376, 8.877], [6.28, 5.552, 6.713], [3.852, 8.416, 7.681], [5.303, 1.534, 5.624], [3.381, 3.003, 6.472], [5.571, 2.79, 8.051], [1.128, 8.597, 5.812], [1.308, 2.042, 13.397], [5.718, 0.02, 6.072], [2.946, 6.941, 5.721], [9.013, 2.655, 19.277], [8.107, 0.921, 15.077], [6.227, 9.437, 22.5], [2.781, 0.395, 18.498], [7.81, 0.512, 16.958], [6.225, 4.19, 22.501], [9.634, 8.299, 17.264], [7.978, 3.864, 24.312], [7.977, 9.116, 24.313], [4.475, 5.305, 22.795], [6.542, 3.225, 19.385], [1.119, 0.207, 20.724], [9.873, 1.038, 20.101], [9.726, 9.438, 22.497], [0.984, 1.422, 24.26], [7.976, 10.553, 22.787], [9.808, 4.238, 20.232], [2.564, 1.63, 20.158], [-0.171, 6.896, 18.661], [9.729, 1.464, 22.306], [4.478, 1.422, 24.259], [2.723, 4.192, 22.502], [3.186, 3.13, 17.888], [6.588, 7.427, 14.299], [4.477, 10.552, 22.788], [4.398, 0.238, 20.684], [0.974, 3.862, 24.32], [3.84, 8.862, 17.141], [9.451, 5.062, 18.466], [6.226, 6.715, 22.31], [2.726, 7.968, 23.891], [8.077, 5.305, 20.74], [2.725, 2.715, 23.887], [4.734, 4.297, 19.021], [9.726, 2.718, 23.888], [3.97, 3.369, 15.144], [4.436, 9.525, 19.006], [0.972, 9.115, 24.314], [0.976, 5.303, 22.794], [6.756, 6.945, 20.116], [7.044, 8.22, 16.838], [2.728, 1.468, 22.3], [7.918, 0.398, 20.465], [2.782, 6.67, 20.141], [4.472, 3.862, 24.315], [5.287, 8.035, 15.906], [8.072, 9.411, 18.216], [9.729, 4.187, 22.501], [7.969, 1.425, 24.257], [0.832, 5.638, 20.413], [0.982, 6.675, 24.264], [0.975, 10.554, 22.786], [5.321, 9.666, 14.832], [2.731, 6.718, 22.307], [2.724, 9.443, 22.505], [9.726, 6.714, 22.31], [7.978, 6.674, 24.265], [6.369, 8.876, 19.271], [6.044, 1.516, 20.18], [6.224, 1.465, 22.301], [4.477, 9.112, 24.313], [6.227, 7.966, 23.892], [4.279, 2.721, 20.286], [5.486, 0.78, 18.35], [9.726, 7.97, 23.889], [0.85, 2.725, 20.19], [3.236, 5.684, 18.438], [6.224, 2.717, 23.885], [7.978, 5.304, 22.792], [4.476, 6.672, 24.269], [1.514, 7.965, 19.02], [4.384, 5.414, 20.707], [4.2, 7.988, 20.188], [7.803, 3.67, 17.535], [8.577, 7.689, 19.485], [2.048, 0.949, 15.78], [0.987, 8.127, 13.446], [5.828, 4.624, 14.86], [8.741, 7.359, 15.348], [7.729, 5.367, 15.92], [1.316, 9.492, 17.087], [0.723, 6.269, 16.951], [10.176, 6.728, 13.426], [4.196, 1.674, 16.577], [10.004, 10.418, 18.493], [0.921, 8.515, 15.145], [10.012, 1.309, 15.186], [6.673, 9.27, 13.701], [6.225, 5.794, 18.701], [2.419, 4.964, 16.445], [7.506, 2.522, 12.084], [6.891, 0.614, 13.307], [1.014, 3.419, 15.666], [2.535, 7.701, 12.752], [7.173, 2.723, 15.344]]}, "run_times": ["melt and quench of 2 cells with the learned potential PET-MAD, 64 runs (167 atoms): 3,600 to 5,682 s each on 4 vCPUs (AMD EPYC).", "r²SCAN relaxation, 127 runs (167 atoms): 162 to 1,112 s each on 16 vCPUs (AMD EPYC, Intel Xeon).", "HSE06 single point, 4 runs (167 atoms): 688 to 862 s each on 16 vCPUs (AMD EPYC, Intel Xeon)."]}